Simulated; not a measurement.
{"formula": "KBaPuO4", "space_group": "I4mm", "property": "refractive index and optical absorption", "method": {"name": "r²SCAN by independent particles, moved to HSE06's gap, without excitons, local fields, phonons or spin–orbit coupling", "program": "dft", "known_error": "We have no test on magnets, and in our tests on 54 other crystals with direct gaps over 1.2 eV, it missed the refractive index measured below the gap by 3% on average."}, "notes": ["Spin–orbit coupling, which is left out, splits a partly filled f shell, and may change the gap and this spectrum markedly.", "The onsets share the error of HSE06's gap. We have no test on such magnets, and in our tests on four magnetic dioxides of actinides HSE06 missed the measured gap by 0.3 eV on average.", "The remaining notes are on the crystal's structure and ground state.", "A partly filled 5f shell has several states in r²SCAN, and a calculation can end in one that is up to 0.1 eV per atom above the lowest, with another gap and another ranking of the magnetic orders.", "r²SCAN puts the filled 5f levels of plutonium too high and the empty ones too low, so the real gap may be much wider than r²SCAN's, as it was by 1.5 to 2 eV in our tests of three dioxides.", "r²SCAN can choose the wrong magnetic order, or give one to a crystal that really has none."], "caution": "Some of these results are doubtful; see the notes after them.", "structure": {"cell": {"a": 4.395, "c": 13.067}, "sites": [["K", "2a", 0, 0, 0], ["Ba", "2a", 0, 0, 0.2896], ["Pu", "2a", 0, 0, 0.6418], ["O", "2a", 0, 0, 0.4892], ["O", "2a", 0, 0, 0.7965], ["O", "4b", 0, 0.5, 0.1527]], "relaxed_in": "r²SCAN", "starting_structure": "a calculated one from the Alexandria database"}, "values": {"refractive_index_at_long_wavelengths": 1.94, "electronic_permittivity": 3.75, "refractive_index_at_589_nm": 1.99, "refractive_index_at_589_nm_by_polarisation": {"across c": 1.97, "along c": 2.04}, "birefringence_at_long_wavelengths": 0.131, "birefringence_at_589_nm": 0.138, "abbe_number": 21, "onset_of_direct_absorption_at_1_per_μm_eV": 3.18, "onset_above_band_gap_eV": 0.45, "onset_of_direct_absorption_at_10_per_μm_eV": 3.64, "direct_absorption_at_589_nm_per_μm": 0, "efficiency_of_an_ideal_solar_cell_0.5_μm_thick_by_direct_absorption_percent": 1.9}, "ground_state": {"method": "r²SCAN", "program": "dft", "energy_above_hull_meV_per_atom": 0, "magnetic_order": "antiferromagnetic"}, "notes_on_the_results": {"notes": ["Every transition is moved up by 2.00 eV, which makes the least direct gap 3.14 eV, as in HSE06. The band gap in HSE06 is 2.73 eV, and without phonons nothing is absorbed between the two.", "The transition across r²SCAN's least direct gap is forbidden or nearly so: its Kane energy 2|p|²/m is under 0.01 eV. No transition at that point up to 3.0 eV higher has a mean Kane energy of 1 eV.", "Some polarisation reaches 1 per μm at 3.16 eV, and each has done so by 3.65 eV. But they don't all reach it at once until 4.40 eV. By axis, it is first reached at 3.17 eV across c and 3.41 eV along c.", "Up to 10 eV, the mean ε₂, smoothed by 0.1 eV, has peaks of 1.1 at 3.9 eV, 1.1 at 4.9 eV, 4.2 at 7.1 eV and 5.4 at 7.7 eV.", "Sunlight (AM1.5G) offers 3.7 mA/cm² above the band gap of 2.73 eV, of which a film 500 nm thick on a mirror, with no reflection at its front, absorbs 0.9 by direct transitions. With only the radiative loss of a perfect absorber with that gap, a film's efficiency would be 1.9%. With so indirect a gap a real film also absorbs with a phonon's help, as silicon does, and could be far more efficient. That is as uncertain as the absorption near the edge.", "The shift exceeds the gap that it corrects, so the strength of the absorption near the edge is uncertain. Where that absorption is strong, the index is uncertain too, even at long wavelengths. In a magnet one shift for all transitions is crude, and those within an ion's own shell, which colour many such crystals, are missing. Its magnetic order, with its orbitals, has less symmetry than the given structure, and so adds to any difference between polarisations. Domains, or warmth, would average that part out. With Pu, spin–orbit coupling could lower the edge by anything from almost nothing to about 1.2 eV, and no value from this spectrum is corrected for that. If p, d or f levels of Pu form a band edge, spin–orbit coupling mixes them, which can brighten a weak or forbidden transition, though not one that parity forbids, and can shrink the spread between polarisations. r²SCAN misplaces the f levels of Pu, so the transitions from or to them are unreliable.", "The order of its spins splits polarisations that the given structure makes alike, so the spread of the onsets is unsure, and the birefringence may owe something to that order.", "The remaining notes are on the crystal's structure and ground state.", "The ground state's moments on plutonium are the spins alone, without the orbital moments that spin–orbit coupling brings. The real moments on plutonium, and their order, may be quite different, or they may vanish.", "In its magnetic order, a distortion shifts atoms by up to 0.01 Å, which is averaged out in the structure that is given."]}, "run_times": {"this_property": ["HSE06 single point with band energies, 2 runs (14 atoms, 36 k-points, bands at 4 k-points, spin-polarised): 3.3 to 5.4 min each on 16 vCPUs.", "PBEsol+U single point, 2 runs (14 atoms, 15 k-points, spin-polarised): 17 to 20 s each on 4 vCPUs (Intel Xeon).", "PBEsol+U search for the lowest filling of the orbitals (14 atoms, 15 k-points, spin-polarised, light settings): 47 s on 4 vCPUs (Intel Xeon).", "r²SCAN single point with independent-particle optics, 2 runs (14 atoms, 144 k-points, spin-polarised): 3.1 min (1 k-point for the optics, 54 empty bands) and 47 min (85 empty bands, k·p interpolation between the k-points) on 16 vCPUs (Intel Xeon).", "Together these used 16 vCPU-hours."]}}